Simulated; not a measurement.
{"formula": "K2ZnTe2", "space_group": "Ibam", "property": "Bader charges", "method": {"name": "r²SCAN+rVV10, with Bader's analysis of the density", "program": "our DFT code", "known_error": "In our tests on over 100 crystals, our DFT code's and VASP's mean charges of an element differed by 0.01 e in the median, and by about 0.3 e at most, in perchlorates, where our DFT code's match a calculation with all the electrons."}, "notes": ["A Bader charge is not an oxidation state: in a salt it's usually smaller, and in an alloy it also counts how the atoms share the space.", "Our own script averages the atoms' charges, and gives any maximum of the density on a bond between two like atoms of a non-metal or metalloid to those atoms.", "The values leave out spin–orbit coupling.", "The remaining notes are on the crystal's structure and ground state.", "The gap in r²SCAN+rVV10 is typically 20 to 30% too narrow, by our tests.", "With spin–orbit coupling a gap in r²SCAN+rVV10 is usually too narrow, so it needn't be nearer the real one than the gap without."], "values": {"mean_charges_e": {"K": 0.8, "Zn": 0.54, "Te": -1.07}, "mean_basin_volumes_Å3": {"K": 23.4, "Zn": 15.8, "Te": 55.5}}, "structure": {"cell": {"a": 7.217, "b": 13.979, "c": 6.883}, "sites": [["K", "8j", 0.1841, 0.359, 0], ["Zn", "4a", 0, 0, 0.25], ["Te", "8j", 0.1959, 0.1076, 0]], "relaxed_in": "r²SCAN+rVV10", "starting_structure": "a calculated one from the Materials Project"}, "ground_state": {"method": "r²SCAN+rVV10", "program": "our DFT code", "energy_above_hull_meV_per_atom": 0, "magnetic_order": "none"}, "run_times": {"this_property": ["Our DFT code, r²SCAN+rVV10 single point with Bader charges (10 atoms, 135 k-points): 35 s on 4 vCPUs (AMD EPYC)."]}}